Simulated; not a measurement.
{"formula": "Mg3RhCu", "space_group": "Cmcm", "property": "relaxed structure and formation energy", "method": {"name": "r²SCAN", "program": "dft", "known_error": "On alloys and other crystals with few anions or none in our tests, it missed measured formation enthalpies by 0.05 eV per atom and volumes by 1.5% on average. Its competing phases and elements may have used any of our builds. Put on one zero, their energies agreed within 0.13 meV per atom in nine of ten, but about one magnetic run in fifty ended in another state."}, "notes": ["A learned potential took the relaxation's first steps, and DFT finished it. No distortion of lower symmetry was looked for, except any that an order of spins or orbitals brings, so the crystal may be unstable against one.", "The hull is built from a list of measured and predicted phases of these elements, in the same method. Most of those were relaxed by a learned potential and then loosely by DFT, which in a few left the potential's cell as it was.", "In our tests the cohesive energies of 22 transition metals missed by 0.4 eV per atom on average, and a compound carries its elements' errors in proportion.", "The states at the Fermi level are averaged over about 0.1 eV.", "A label such as Mg1 counts that element's sites, in the structure's order.", "The formation energy is relative to hcp Mg, fcc Rh and fcc Cu.", "Our list of phases has no other structure of this formula, so none was compared."], "values": {"formation_energy_eV_per_atom": -0.263, "energy_above_hull_meV_per_atom": 46, "cohesive_energy_eV_per_atom": 3.16, "band_gap_eV": 0.0, "states_at_fermi_level_per_eV_per_atom": 0.37, "unenhanced_sommerfeld_coefficient_mJ_per_K2_per_mol_of_atoms": 0.86, "density_g_per_cm3": 4.9, "volume_Å3_per_atom": 16.22, "magnetic_order": "none", "dimensions_of_bonding": 3, "is_polar": false, "nearest_neighbours_Å": {"Mg–Rh": 2.65, "Mg–Cu": 2.67}, "neighbours": {"Mg1": "2 Rh at 2.68 Å, 2 Cu at 2.71 Å and 9 Mg at 3.01 to 3.15 Å", "Mg2": "4 Cu (2 at 2.67 and 2 at 2.68 Å), 4 Rh (2 at 2.70 and 2 at 2.71 Å) and 6 Mg (1 at 2.98, 1 at 3.01 and 4 at 3.15 Å)", "Mg3": "2 Rh at 2.65 Å, 2 Cu at 2.68 Å and 9 Mg (1 at 2.98, 2 at 3.12 and 6 at 3.15 Å)", "Rh": "8 Mg at 2.65 to 2.71 Å and 1 Cu at 3.02 Å", "Cu": "8 Mg (2 at 2.67, 4 at 2.68 and 2 at 2.71 Å) and 1 Rh at 3.02 Å"}, "lowest_mixture_of_other_formulas": [{"formula": "Mg2Rh", "space_group": "I4/mmm", "share_of_atoms": 0.4, "formation_energy_eV_per_atom": -0.429, "structure_is_from": "the Materials Project"}, {"formula": "Mg4RhCu", "space_group": "I422", "share_of_atoms": 0.4, "formation_energy_eV_per_atom": -0.281, "structure_is_by_analogy": true}, {"formula": "MgCu2", "space_group": "Fd-3m", "share_of_atoms": 0.2, "formation_energy_eV_per_atom": -0.126, "structure_is_from": "the Materials Project"}], "energy_above_that_mixture_meV_per_atom": 46}, "structure": {"cell": {"a": 4.453, "b": 16.349, "c": 4.455}, "sites": [["Mg", "4c", 0, 0.0652, 0.25], ["Mg", "4c", 0, 0.2494, 0.25], ["Mg", "4c", 0, 0.4319, 0.25], ["Rh", "4c", 0, 0.8441, 0.25], ["Cu", "4c", 0, 0.6595, 0.25]], "relaxed_in": "r²SCAN", "before_relaxation": {"source": "a calculated one from the Alexandria database", "space_group": "Cmcm", "cell": {"a": 4.506, "b": 16.388, "c": 4.509}, "sites": [["Mg", "4c", 0, 0.0641, 0.25], ["Mg", "4c", 0, 0.2493, 0.25], ["Mg", "4c", 0, 0.4326, 0.25], ["Rh", "4c", 0, 0.8449, 0.25], ["Cu", "4c", 0, 0.659, 0.25]]}}, "notes_on_the_results": {"notes": ["No lower state came from starting with parallel or opposed spins."]}, "run_times": {"relaxation_and_ground_state": ["The learned potential PET-MAD, first guess at the structure, which DFT may not use (10 atoms): 13 s on 4 vCPUs (AMD EPYC).", "r²SCAN single point, 9 runs (10 atoms): from 11 s (75 k-points, spin-polarised) to 34 s (216 k-points, spin-polarised, light settings) on 4 vCPUs (AMD EPYC), summing to 2.9 min.", "r²SCAN single point, 4 runs (20 atoms, spin-polarised, light settings): from 15 s (120 k-points) to 27 s (144 k-points) on 16 vCPUs (AMD EPYC), summing to 77 s.", "r²SCAN relaxation, 2 runs (10 atoms): 11 s (280 k-points, 6 steps) and 17 s (540 k-points, 5 steps) on 16 vCPUs (AMD EPYC).", "r²SCAN single point with band energies (10 atoms, 280 k-points, bands at 262 k-points): 8 s on 16 vCPUs (AMD EPYC).", "Together these used 42 vCPU-minutes."]}}